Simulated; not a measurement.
{"property": "adsorption energy", "adsorbate": "CH4", "adsorbate_name": "methane", "adsorbate_formula": "CH4", "surface": "Pt(111), with a quarter layer of O in fcc hollows (2×2)", "series": ["Adsorption of the hydrides of C, N, O and F on Pt(111), with a quarter layer of O in fcc hollows (2×2), changing the element", "Adsorption of CH4 on metals with adsorbed O, changing the metal, with its usual cover of O"], "definition": "The energy of the slab with one adsorbate, less those of the relaxed clean slab and the free adsorbate, so that a negative one means binding. It has no zero-point, thermal or spin–orbit term.", "method": "Plane-wave PAW DFT, with a dipole correction and Gaussian smearing of 0.2 eV, extrapolated to none. r²SCAN+rVV10 relaxed the slabs at a cutoff of 570 eV with a shifted 2×2 mesh, and their energies are single points with a Γ-centred 3×3 mesh. rev-vdW-DF2 and vdW-DF2 each relaxed the lowest structure and its references again, with no search of its own (so a looser form may be lower in it) and with the slab scaled to its own lattice, at 510 eV (570 for vdW-DF2). The free adsorbate is in a box, at Γ with 0.01 eV of smearing. The DFT code's cutoffs are the middle of a smooth edge, and its single points have its search for lower electronic states. The slab's runs have no spin.", "slab": "The slab was cut from the bulk crystal, with 4 atomic layers. The lowest 2 are held at the bulk's places. Its cell has 64 Pt and 4 O, and one adsorbate on one side, which is 0.94 per nm².", "search": "The learned potential PET-MAD with D3 and another learned potential proposed poses from 208 starts and 48 further moves. DFT took a few steps in 10 trials, and went on to relax 4. The search was for the whole molecule, and didn't look for its reactions, whose products may lie much lower. Starts were put in contact, so a barrier may lie between the gas and a structure here.", "known_errors": "This sort of face wasn't checked against measurements. On others r²SCAN+rVV10 mostly bound small adsorbates too strongly, with mean errors of 23% for atoms, radicals and CO on bare metals, 31% for other molecules there and 41% on bare conducting compounds. Against the RPA on its own structures, on Cu, Ru, Mo and TiN, r²SCAN+rVV10 bound molecules more strongly by 0.42 eV on average (44%, in 38 cases), and atoms and radicals by 0.45 eV (12%, in 17). rev-vdW-DF2 did so by 21% and 13%. In 70 random cases, two searches that were at least as thorough as this one differed by over 0.05 eV in five (by up to 1.2 eV, or about 50%), and in a sixth only one of them found a minimum with the molecule whole. So a lower structure is missed in a few per cent or more. In 25 cases, 1.3 to 2 times the area moved the energy by 0.02 eV on average (1%), and 0.19 at most. On ten metallic faces two more held layers moved CO's and O's energies by 0.06 eV on average (2%), and by 0.13 at most.", "adsorption_energy_eV": {"r²SCAN+rVV10": -0.26, "rev-vdW-DF2": -0.2, "vdW-DF2": -0.18}, "agreement": "The 3 functionals agree on the sign. They span 0.08 eV, or 31% of r²SCAN+rVV10's value.", "in_r²SCAN+rVV10": {"geometry": {"about": "A bond here is a distance within 0.4 Å of the sum of two covalent radii, or 0.3 Å with H.", "binding": "No atom of it is within bonding distance of the surface, and it has no ordinary hydrogen bond.", "pair_that_comes_nearest_to_a_bond_ang": {"adsorbate H to surface Pt": 2.41}, "height_of_its_lowest_C_over_the_outermost_O_ang": 1.96, "its_most_changed_bonds_free_and_adsorbed_ang": {"C–H": [[1.088, 1.101], [1.087, 1.089], [1.087, 1.088], [1.088, 1.088]]}, "largest_move_in_the_slab_but_for_H_ang": {"Pt": 0.01}, "shortest_distance_to_its_periodic_images_ang": 9.32}, "parts_of_the_energy_eV": {"straining_the_slab": 0.0, "straining_the_adsorbate": 0.01, "joining_the_two_in_those_shapes": -0.27}, "rVV10's_term_within_the_whole_eV": -0.16, "bader_charges_e": {"net_on_the_adsorbate's_atoms": 0.02}, "dipole_of_the_free_adsorbate_debye": 0.0, "work_function_clean_and_covered_eV": [5.89, 5.71], "d_band_centre_of_the_clean_site_from_the_fermi_level_eV": {"Pt": -2.42}, "vibrations": {"about": "Harmonic and unscaled. The slab is fixed. Modes against the surface are rough, and those under 100 cm⁻¹ aren't listed.", "free_per_cm": [3151, 3149, 3149, 3031, 1561, 1561, 1326, 1325, 1325], "adsorbed_per_cm": [3152, 3144, 3064, 2921, 1534, 1519, 1309, 1305, 1287, 110, 106], "change_of_zero_point_energy_on_adsorption_eV": 0.01}, "other_relaxed_structures": [{"binding": "Its H is near enough to the surface's Pt for a long or partial bond.", "closest_bonds": ["adsorbate H (which had bonds to 1 C) to surface Pt, 2.29 Å"], "energy_from_the_same_zero_eV": -0.26}], "structure": {"about": "In Å, from the slab's nearest atom, with z along the outward normal.", "cell_ang": [[11.102, 0.0, 0.0], [-5.551, 9.615, 0.0], [0.0, 0.0, 25.0]], "adsorbate": ["C -0.32 -0.16 3.21", "H 0.19 0.09 4.14", "H -0.49 -1.23 3.16", "H 0.33 0.15 2.38", "H -1.27 0.37 3.15"], "nearest_atoms_of_the_slab": ["Pt 0.00 0.00 0.00", "O -2.78 1.60 1.25", "O -0.01 -3.20 1.25", "O 2.77 1.60 1.25", "Pt 2.77 -0.06 0.12", "Pt 1.33 2.44 0.10", "Pt -1.45 -2.37 0.10", "Pt -2.79 -0.06 0.12", "Pt 1.44 -2.37 0.12", "Pt -1.34 2.44 0.12"]}}, "as_the_other_functionals_relaxed_it": {"rev-vdW-DF2": {"lattice_longer_by_percent": 0.7, "binding": "Its H is near enough to the surface's Pt for a long or partial bond.", "distance_from_its_H_to_Pt_ang": 2.34}, "vdW-DF2": {"lattice_longer_by_percent": 4.9, "distance_from_its_H_to_Pt_ang": 2.95}}, "orbital_levels_from_the_vacuum_eV": {"about": "An empty level within 1.2 eV of the vacuum is left out.", "r²SCAN+rVV10": {"free_adsorbate": {"highest_filled": -9.78}}}, "runs_below": "They are those on the slab with its adsorbate, and any that ran out of memory. The references' had like inputs, and are left out with their warnings. The first steps were stopped after six on purpose, which the DFT code can call a failure.", "run_times": ["relaxations with a learned potential, and not DFT (73 atoms): 15 s on one shared H100.", "search for poses with the learned potential PET-MAD-S 1.6.0 and D3 (73 atoms): 477 s on 16 vCPUs (Intel Xeon).", "r²SCAN+rVV10 first steps from several poses in the DFT code, 3 runs (73 atoms): 413 to 1,655 s each on 8 vCPUs (AMD EPYC, Intel Xeon).", "r²SCAN+rVV10 relaxation, 2 runs (73 atoms): 85 to 205 s each on 8 vCPUs (AMD EPYC, Intel Xeon).", "r²SCAN+rVV10 forces at displaced structures, for vibrations, in the DFT code (73 atoms): 4,190 s on 8 vCPUs (Intel Xeon).", "r²SCAN+rVV10 single point, 4 runs (73 atoms): 614 to 931 s each on 8 vCPUs (Intel Xeon).", "rev-vdW-DF2 relaxation (73 atoms): 364 s on 8 vCPUs (Intel Xeon).", "rev-vdW-DF2 single point (73 atoms): 152 s on 8 vCPUs (Intel Xeon).", "vdW-DF2 relaxation (73 atoms): 476 s on 8 vCPUs (Intel Xeon).", "vdW-DF2 single point (73 atoms): 187 s on 8 vCPUs (Intel Xeon)."]}